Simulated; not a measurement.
{"property": "core-level binding energies and their shifts (XPS)", "surface": "aminated monoclinic HfO₂(001), with 3.8 bridging NH₂ and 3.8 bridging OH per nm²", "species": "Cl2 (chlorine), adsorbed whole. 1 of its Cl is bonded to 1 Hf and 1 N of the surface. It accepts 1 hydrogen bond. Within the slab 1 Hf–N bond opened.", "structure_from": "r²SCAN+rVV10 in our DFT code relaxed it, after a search with a learned potential. It's the lowest structure found in which the adsorbate stays whole, but the search also met a lower product of a reaction. In that functional it lies at -0.64 eV from the clean slab and the free adsorbate.", "series": ["Core levels after adsorption of chlorinating gases on aminated monoclinic HfO₂(001), with 3.8 bridging NH₂ and 3.8 bridging OH per nm², changing the gas", "Core levels after adsorption of Cl2 on monoclinic HfO₂(001), changing how the surface is ended"], "slab": "The slab was cut from the bulk crystal, with 4 trilayers, of which the lowest is held. NH₃ was split on it, at places that were sought with the learned potential PET-MAD and ranked in r²SCAN+rVV10. Its back has the same ending, which is held too. Here its cell has 24 H, 8 N, 64 O, 32 Hf and 2 Cl in all, on 1.06 nm², which makes 0.95 of the added species per nm². The clean face is metastable, as a rearranged form of a slab of 128 atoms lies about 0.5 eV lower in r²SCAN+rVV10.", "definition": "A binding energy is the energy that takes one electron out of that atom's core shell, with the other electrons relaxed and the nuclei held, as in the main line of an X-ray photoelectron spectrum (XPS). It counts from the clean face's vacuum level, with the substrate's own lines held where they are on the clean face, as spectra are aligned in practice. A measured spectrum counts from the sample's Fermi level, and so lies several eV lower, so it's the distances between the lines here, the substrate's included, that compare with one. A shift is this line less the other, so that a positive one is a higher binding energy. Its initial-state part is the change in the depth of the shell's Kohn–Sham level without a hole, and its final-state part is the rest, which is negative where the hole is better screened. Satellites, multiplets and vibrations are left out.", "method": "Plane-wave PAW DFT in VASP 6.6.1, in r²SCAN, HSE06 and PBEsol, all on that one structure, with a cutoff of 450 eV, real-space projectors, Gaussian smearing of 0.05 eV, the Γ point, and the Coulomb kernel cut off across the vacuum. The PAW files are H, N_GW, O, Hf_sv_GW and Cl_GW. Each energy is the difference of two self-consistent total energies, with and without the hole (ΔSCF). The hole is spherical and has no spin, and the rest of the core is frozen. The runs have no spin. The electron leaves the slab. Our own classical correction turns the thin slab, with a hole in every cell, into a thick solid with one hole. It treats the hole as a charge in a layered dielectric (after Komsa and Pasquarello, Phys. Rev. Lett. 110, 095505, 2013), whose permittivity is the slab's own answer to a field in r²SCAN. With a hole the bands' fillings are held, with few or no empty bands, so VASP's warnings of too few bands and of their order are expected. The energy is minimised until a step gains under 3 meV, or for at most 16 steps (twice, if those still gain over 30), in PBEsol from the ground state's orbitals, and then in each other functional from the last one's. That aims at the state which grows out of the ground state, though where the hole pulls an empty level down, electrons can drift into it. Charges are Bader's, from critic2, and count the hole's own. They're only a rough guide to a shift, since a hole makes its atom's basin swell, and the border between two atoms of one element moves easily. So a species' gain of Bader electrons overstates what the hole draws from the slab, most of all where its atom is bonded to the surface. A bond here is a distance within about 0.4 Å of the sum of two covalent radii.", "scale": "The calculation gives only differences, so each functional is made to match one measured line of each element, which no shift depends on: Cl 2p3/2 at 207.39 eV in HCl gas (as given by Beach, 1985); Hf 4f7/2 at 14.2 eV from the Fermi level in hafnium (as given by the X-Ray Data Booklet), with HSE06 made to match r²SCAN on HfCl4 gas instead; N 1s at 405.52 eV in NH3 gas (as given by Jana and Herbert, 2023); O 1s at 539.9 eV in H2O gas (as given by Ozaki et al., 2016). ", "known_errors": "Our lab check was on OH, water and small molecules on oxides, half of them on TiO₂. r²SCAN missed 14 measured shifts between two lines of one element in one sample by 0.30 eV on average, or 11% of their mean size (HSE06 by 0.31 eV and PBEsol by 0.29 eV), and by 1.1 at most, and had the right sign in 14 of the 14 of 0.2 eV or more. It missed 4 distances between lines of unlike elements by 0.34 eV on average, or 0.16% (HSE06 by 0.26 eV and PBEsol by 0.53 eV), and by 0.5 at most. That met our own marks. It had no case like this one, with such a species on this sort of substrate, so these values' errors may be larger. A transition metal's own line in a compound is less sure: r²SCAN missed 6 measured shifts of Ti, Cr, Fe and Co between gases by 0.45 eV on average, or 18% (HSE06 by 0.30 eV). The scale of Hf is set in a metallic crystal, and carries over to other materials less well. On such scales r²SCAN's binding energies of gases were off from measurements by -0.1 to +0.1 eV for Sn, -1.2 to -0.3 eV for Ti, -1.1 to -0.3 eV for Cr, +0.3 to +0.4 eV for Fe and +0.2 to +0.9 eV for Co (at most 0.3%), and no other element was tested. A distance between such a line and another element's has that error too, and shifts between like compounds should be surer. On the molecules by which we chose the PAW files, r²SCAN's shifts differed on average from those of all-electron PySCF, whose whole core relaxes, by 0.09 eV for Cl (3%; 7 molecules; 0.03 eV in the final-state part alone), 0.04 eV for Hf (2%; 3 molecules; 0.25 eV in the final-state part alone), 0.04 eV for N (1%; 8 molecules; 0.02 eV in the final-state part alone) and 0.03 eV for O (2%; 8 molecules; 0.05 eV in the final-state part alone). In tests on a few insulators and semiconductors, a line moved by 0.03 eV on average and 0.16 at most with the holes twice as far apart, at the same coverage (21 holes, in PBEsol); by 0.03 eV on average and 0.10 at most with a thicker slab (9 holes, in PBEsol); by 0.01 eV on average and 0.08 at most with a finer k-mesh (15 holes, in PBEsol); by 0.03 eV on average and 0.13 at most with a cutoff of 600 eV and exact projectors (9 holes, in r²SCAN). Between our thin slabs of one compound, the distance of the substrate's own lines from each other varies by up to about 0.4 eV (0.7 in SrTiO₃). No shift of a surface species from a free molecule was checked against measurements, and such a one also has the error of the face's vacuum level. The lines are for this coverage, and include the field of the species in the other cells. In three PBEsol tests outside metals, a quarter of the coverage moved a line by 0.14 to 0.37 eV, or 14 to 27% of the species' change to the vacuum level. A line also depends on its structure: bonds 0.02 Å shorter moved one molecule's Hf 4f by 0.22 eV.", "substrate": {"about": "Its own lines are of a hole on one atom near the clean slab's middle, which is only 5 Å under its outermost atoms, moved by their initial-state shifts to the mean of that element's atoms there.", "binding_energy_eV": {"Hf 4f7/2": {"r²SCAN": 20.8, "HSE06": 20.77, "PBEsol": 20.41}, "O 1s": {"r²SCAN": 534.71, "HSE06": 534.7, "PBEsol": 534.81}}, "standard_deviation_of_those_atoms'_levels_in_r²SCAN_eV": {"Hf": 0.02, "O": 0.16}, "electronic_permittivity_in_the_slab's_middle_in_r²SCAN": 4.3, "change_of_the_vacuum_level_from_the_clean_face's_in_r²SCAN_eV": 0.94}, "lines": [{"line": "Cl 2p3/2", "atom": "Cl1", "which_is": "Cl in Cl2, bonded to Cl, and to N and Hf of the surface", "atoms_like_it_with_itself": 1, "bond_lengths_ang": {"Cl": [2.32], "surface N": [2.09], "surface Hf": [2.7]}, "height_over_the_clean_face's_outermost_heavy_atom_ang": 1.4, "doubt": "Its energy was slow to settle, probably as electrons drifted into a level that the hole pulls down. So every functional's value may include some or all of that transfer, and a measured line may be split, or lie higher. ", "binding_energy_eV": {"r²SCAN": 204.32, "HSE06": 204.51, "PBEsol": 204.3}, "shifts": [{"from": "free Cl2's Cl bonded to Cl", "eV": {"r²SCAN": -3.6, "HSE06": -3.39, "PBEsol": -3.61}, "initial-state_part_in_r²SCAN_eV": -1.23, "final-state_part_in_r²SCAN_eV": -2.37}], "in_r²SCAN": {"bader_charge_without_and_with_the_hole_e": [-0.06, 0.3], "species'_gain_of_bader_electrons_with_the_hole": 0.4, "correction_for_the_hole's_images_already_included_eV": 3.34}}, {"line": "Cl 2p3/2", "atom": "Cl2", "which_is": "Cl in Cl2, bonded to Cl", "atoms_like_it_with_itself": 1, "bond_lengths_ang": {"Cl": [2.32]}, "hydrogen_bonds": ["accepted from N, 2.58 Å from the H"], "height_over_the_clean_face's_outermost_heavy_atom_ang": 2.0, "binding_energy_eV": {"r²SCAN": 201.92, "HSE06": 201.85, "PBEsol": 202.04}, "shifts": [{"from": "free Cl2's Cl bonded to Cl", "eV": {"r²SCAN": -6.0, "HSE06": -6.05, "PBEsol": -5.87}, "initial-state_part_in_r²SCAN_eV": -3.4, "final-state_part_in_r²SCAN_eV": -2.6}], "in_r²SCAN": {"bader_charge_without_and_with_the_hole_e": [-0.41, 0.12], "species'_gain_of_bader_electrons_with_the_hole": 0.41, "correction_for_the_hole's_images_already_included_eV": 3.42}}, {"line": "Hf 4f7/2", "atom": "Hf3", "which_is": "surface Hf bonded to 5 O and N, and to Cl of the species", "atoms_like_it_with_itself": 1, "bond_lengths_ang": {"O": [1.99, 2.02, 2.08, 2.16, 2.23], "N": [2.26], "species Cl": [2.7]}, "height_over_the_clean_face's_outermost_heavy_atom_ang": -1.3, "binding_energy_eV": {"r²SCAN": 20.68, "HSE06": 20.64, "PBEsol": 20.29}, "shifts": [{"from": "the substrate's own line", "eV": {"r²SCAN": -0.12, "HSE06": -0.13, "PBEsol": -0.12}, "initial-state_part_in_r²SCAN_eV": -0.24, "final-state_part_in_r²SCAN_eV": 0.12}], "in_r²SCAN": {"bader_charge_without_and_with_the_hole_e": [2.59, 2.72], "correction_for_the_hole's_images_already_included_eV": 3.06}}, {"line": "N 1s", "atom": "N4", "which_is": "surface N bonded to 2 H and Hf, and to Cl of the species", "atoms_like_it_with_itself": 1, "bond_lengths_ang": {"H": [1.01, 1.01], "Hf": [2.26], "species Cl": [2.09]}, "height_over_the_clean_face's_outermost_heavy_atom_ang": 0.5, "binding_energy_eV": {"r²SCAN": 402.92, "HSE06": 402.87, "PBEsol": 402.97}, "in_r²SCAN": {"bader_charge_without_and_with_the_hole_e": [-1.14, -1.2], "correction_for_the_hole's_images_already_included_eV": 3.34}}, {"line": "Hf 4f7/2", "atom": "Hf5", "which_is": "surface Hf bonded to 6 O", "atoms_like_it_with_itself": 1, "bond_lengths_ang": {"O": [1.99, 1.99, 2.11, 2.16, 2.17, 2.23]}, "height_over_the_clean_face's_outermost_heavy_atom_ang": -1.7, "binding_energy_eV": {"r²SCAN": 20.89, "HSE06": 20.87, "PBEsol": 20.5}, "shifts": [{"from": "the substrate's own line", "eV": {"r²SCAN": 0.08, "HSE06": 0.1, "PBEsol": 0.09}, "initial-state_part_in_r²SCAN_eV": -0.05, "final-state_part_in_r²SCAN_eV": 0.13}], "in_r²SCAN": {"bader_charge_without_and_with_the_hole_e": [2.61, 2.75], "correction_for_the_hole's_images_already_included_eV": 3.0}}], "agreement_of_the_functionals": {"shifts_whose_sign_they_agree_on": 3, "shifts_whose_sign_they_disagree_on": 0, "other_shifts_within_0.1_eV_of_zero_in_one_or_more": 1, "their_mean_span": "0.11 eV, or 4% of the shifts' mean size"}, "clean_face's_top_atoms'_binding_energies_in_r²SCAN_eV": ["N bonded to 2 H and 2 Hf, 0.0 Å deep: 402.16", "Hf bonded to 5 O and N, 1.3 Å deep: 20.60", "Hf bonded to 6 O and N, 1.6 Å deep: 20.81"], "structure": {"about": "In Å, with z along the outward normal. The atoms with lines are numbered, and the rest of the species and the slab's nearest atoms follow.", "cell_ang": [[10.179, 0.0, 0.0], [0.0, 10.368, 0.0], [0.0, 0.0, 24.0]], "atoms": ["Cl1 0.00 0.00 0.00", "Cl2 1.09 1.94 0.65", "Hf3 -0.64 -0.25 -2.61", "N4 -1.06 -1.59 -0.84", "Hf5 -2.82 -2.99 -3.01", "H -0.52 -2.42 -0.60", "H -1.89 -1.56 -0.25", "O -4.55 -3.95 -3.22", "O -2.23 0.65 -1.81", "O -1.99 -4.27 -1.73", "O 0.53 1.30 -3.15", "O -1.26 -1.77 -3.88", "O -3.82 -1.32 -2.18", "O 1.23 -1.29 -2.37", "O -3.53 -2.27 -4.92", "O -1.74 -4.45 -4.29", "O -1.69 0.75 -4.29", "H 1.82 -0.61 -1.95", "H -0.72 -7.67 -1.02", "H -3.22 -0.54 -1.94", "H 3.08 3.54 -0.54", "H -3.31 4.61 -1.81", "Hf -2.74 2.23 -2.93", "Hf -0.68 -5.47 -2.67", "Hf -5.25 -3.34 -5.24", "O 3.03 0.66 -1.80", "Hf -0.13 1.87 -5.19", "Hf -2.36 -0.76 -5.62", "Hf -0.12 -3.32 -5.17"]}, "run_times": ["the ground state of a slab in VASP, in PBEsol and then r²SCAN and then HSE06, with its answer to a field (130 atoms): 1,752 s on 16 vCPUs (Intel Xeon).", "a core hole of a slab in VASP, in PBEsol and then r²SCAN and then HSE06, 5 runs (130 atoms): 1,305 to 2,176 s each on 16 vCPUs (AMD EPYC, Intel Xeon)."]}